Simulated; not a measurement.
{"formula": "Sc5Pd4Ga", "space_group": "P4/mmm", "property": "optical response and colour of a metal", "method": {"name": "r²SCAN", "program": "dft", "known_error": "In our tests on 21 metals, its reflectance near 633 nm missed the measured one by 4 percentage points in the median, but by 19 to 28 in copper, TiN and AuAl₂, and in an earlier test by 38 in VN."}, "notes": ["The spectrum is that of independent particles, without local fields or spin–orbit coupling. The free electrons' damping isn't calculated, but taken as 0.1 eV. The transitions between bands are smeared by 0.1 eV, and their lifetimes, which would smooth peaks and dips, are left out.", "A reflectance is a flat surface's at normal incidence, and the colour is that of its mirror reflection in daylight. They and ε are means over polarisations. The film is free-standing and has that mean ε, and the sunlight is AM1.5G. The sphere is far smaller than the wavelength, and a value for a range is a mean over photon energy. The dip is the lowest clear local minimum from 390 to 750 nm, and its place is only rough.", "The lowest plasmon is taken as the first energy at which ε₁ rises through zero with an ε₂ under 2, or under 5 if that zero is sharp. The strongest peak of energy loss can lie far higher. Over 8 eV ε₁ often grazes zero, so the plasmon can be many eV wide, and another zero could have counted. Its energy hasn't been tested against measurement."], "structure": {"cell": {"a": 3.298, "c": 16.588}, "sites": [["Sc", "1a", 0, 0, 0], ["Sc", "2g", 0, 0, 0.1989], ["Sc", "2g", 0, 0, 0.3967], ["Pd", "2h", 0.5, 0.5, 0.1001], ["Pd", "2h", 0.5, 0.5, 0.3008], ["Ga", "1d", 0.5, 0.5, 0.5]], "relaxed_in": "r²SCAN", "starting_structure": "a calculated one from the Alexandria database"}, "values": {"unscreened_plasma_energy_of_free_electrons_eV": 5.17, "least_unscreened_plasma_energy_over_polarisations_eV": 4.21, "polarisation_of_plasmon_and_onset": "across c", "lowest_plasmon_eV": 11.52, "interband_onset_eV": null, "reflectance_percent": {"450 nm": 30, "550 nm": 42, "633 nm": 55, "650 nm": 56}, "permittivity_at_633_nm": {"ε1": -5.0, "ε2": 9.0}, "dip_in_reflectance": {"wavelength_nm": 420, "reflectance_percent": 27}, "interband_ε2": {"0.5 eV": 75, "0.75 eV": 31, "1 eV": 25, "1.25 eV": 14, "1.5 eV": 12, "2 eV": 8.3, "3 eV": 6.1, "5 eV": 13}, "plasmonic_quality_−ε1/ε2_at_633_nm": 0.55, "colour_CIELAB": {"L*": 72, "a*": 5, "b*": 17, "C*": 17}, "sunlight_absorbed_by_an_opaque_piece_percent": 40, "daylight_through_a_10_nm_film_percent": 48, "width_of_hyperbolic_range_eV": 0.0, "absorption_of_a_small_sphere_in_water_um2_per_um3": {"400 to 700 nm": 27, "700 to 1350 nm": 7.1}, "mean_interband_ε2_from_800_to_2500_nm": 28}, "ground_state": {"method": "r²SCAN", "program": "dft", "energy_above_hull_meV_per_atom": 2, "magnetic_order": "none"}, "notes_on_the_results": {"notes": ["The free electrons' plasma energy is 5.17 eV (5.6 across c and 4.2 along c). The plasmon is given for light polarised across c, where the crystal conducts best. That polarisation's ε₁ first rises through zero at 2.61 eV, but with an ε₂ of 6.5 that is too damped to count as a plasmon. The lowest zero that is sharp, or has little loss, is the plasmon at 11.52 eV.", "Up to 8 eV, the mean ε₂ of the transitions between bands has a local peak of 16 at 4.6 eV. For light polarised across c, the ε₂ of the transitions between bands is already over 1 at 0.3 eV, the lowest energy that is looked at, so no onset is given. A clear window, in which it stays under 1 just above the plasmon, is looked for only where the plasmon lies under 5 eV.", "At 633 nm, depending on the polarisation, it reflects 57% across c and 51% along c, a contrast of 6 points.", "Between 0.5 and 5 eV, a small sphere of it in water absorbs with its most prominent peak at 2.56 eV, where its cross-section for each volume is 31 μm² per μm³ and ε is −0.32 + 6.7i for the polarisation that absorbs most. By 5 eV that cross-section has risen further, to 40. The sphere's plasmon needs ε₁ near −3.5 and a small ε₂.", "From 2.31 eV to 2.60 eV, ε₁ is negative for one polarisation and positive for another. But to count as hyperbolic it has to be larger in size than ε₂ in both, and no such range is 0.05 eV wide. Within that stretch it comes nearest at 2.48 eV, where ε is −0.77 + 7.1i across c and 0.77 + 7.1i along c."]}, "run_times": {"this_property": ["r²SCAN single point with independent-particle optics (10 atoms, 507 k-points, 173 bands, k·p interpolation between the k-points): 2.8 min on 4 vCPUs (AMD EPYC)."]}}